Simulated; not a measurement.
{"formula": "LaFe5Al7", "space_group": "Imm2", "property": "electric field gradients and quadrupole couplings", "method": {"name": "r²SCAN", "program": "dft", "known_error": "In our tests on 74 crystals, none a known magnet or with a U, 83 quadrupole couplings lay typically 10% from the measured ones, but small ones can be far off, and in four salts with nearly degenerate d orbitals Fe's Mössbauer splittings were mostly 1.6 to 3 times too large."}, "notes": ["The gradients are for atoms at rest. Vzz is the tensor's principal value of largest size. A coupling is the size of eQVzz/h, for the isotope's tabulated quadrupole moment Q (Stone, IAEA, INDC(NDS)-0833, 2021). A site's number counts its element's sites in the structure's order.", "The gradients are those of the magnetic state, whose order, uneven filling of the orbitals or slight distortion can give a site a gradient or an asymmetry that the structure's symmetry forbids. Where it makes a site's atoms differ, the largest is given. An NQR line leaves out the hyperfine field of that order, which would split it.", "The remaining notes are on the crystal's structure and ground state.", "r²SCAN puts the magnetic metals Cr, Fe and Co too low in energy beside many of their compounds, so one that has been made can seem unstable, most of all where that element is among its competing phases.", "r²SCAN can give a metal moments that are too large, or that the real one lacks, and can choose the wrong order."], "caution": "Some of these results are doubtful; see the notes after them.", "values": {"sites": {"La": {"Vzz_1e21_V_per_m2": 9.47, "asymmetry": 0.41, "isotope": "139La", "quadrupole_coupling_size_MHz": 47.2, "highest_NQR_line_MHz": 9.94}, "Fe1": {"Vzz_1e21_V_per_m2": -6.59, "asymmetry": 0.38}, "Fe2": {"Vzz_1e21_V_per_m2": -4.54, "asymmetry": 0.72}, "Al1": {"Vzz_1e21_V_per_m2": -1.79, "asymmetry": 0.49, "Vzz_axis": "along b", "isotope": "27Al", "quadrupole_coupling_size_MHz": 6.34, "highest_NQR_line_MHz": 1.82}, "Al2": {"Vzz_1e21_V_per_m2": -1.27, "asymmetry": 0.48, "Vzz_axis": "along b", "isotope": "27Al", "quadrupole_coupling_size_MHz": 4.52, "highest_NQR_line_MHz": 1.3}, "Al3": {"Vzz_1e21_V_per_m2": 2.63, "asymmetry": 0.63, "Vzz_axis": "along c", "isotope": "27Al", "quadrupole_coupling_size_MHz": 9.32, "highest_NQR_line_MHz": 2.62}, "Al4": {"Vzz_1e21_V_per_m2": 2.6, "asymmetry": 0.96, "Vzz_axis": "along b", "isotope": "27Al", "quadrupole_coupling_size_MHz": 9.22, "highest_NQR_line_MHz": 2.45}, "Al5": {"Vzz_1e21_V_per_m2": 2.24, "asymmetry": 0.99, "isotope": "27Al", "quadrupole_coupling_size_MHz": 7.93, "highest_NQR_line_MHz": 2.1}}}, "structure": {"cell": {"a": 5.012, "b": 8.86, "c": 8.878}, "sites": [["La", "2a", 0, 0, 0], ["Fe", "2b", 0, 0.5, 0.2647], ["Fe", "8e", 0.2485, 0.2511, 0.2555], ["Al", "2a", 0, 0, 0.3482], ["Al", "2a", 0, 0, 0.6602], ["Al", "2b", 0, 0.5, 0.7352], ["Al", "4d", 0, 0.281, 0.5014], ["Al", "4d", 0, 0.348, 0.011]], "relaxed_in": "r²SCAN", "starting_structure": "a guess, made by putting other elements into another crystal's structure, and relaxing or resizing it with learned potentials"}, "ground_state": {"method": "r²SCAN", "program": "dft", "energy_above_hull_meV_per_atom": 19, "magnetic_order": "ferromagnetic"}, "notes_on_the_results": {"notes": ["By Löwdin's projections, Al3's p orbital along the axis of Vzz holds 0.69 electrons, and the two across it 0.86 each on average; Al4's p orbital along the axis of Vzz holds 0.70 electrons, and the two across it 0.85 each on average; Al5's p orbital along the axis of Vzz holds 0.67 electrons, and the two across it 0.84 each on average. These counts move charge from anions to cations, so they compare only between sites with like neighbours, and to about 0.03 electron. In our tests an imbalance of under 0.2 electron followed the gradient poorly.", "At La, Fe1 and Fe2, a coarser mesh of k-points may change the gradient by up to a quarter, or by 0.04 × 10²¹ V/m² where it is small.", "Where the asymmetry is near 1, Vzz's sign and axis say little."]}, "run_times": {"this_property": ["r²SCAN single point with electric field gradients, 2 runs (13 atoms, spin-polarised): 46 s (500 k-points) and 92 s (1,029 k-points) on 16 vCPUs (AMD EPYC).", "r²SCAN single point (13 atoms, 500 k-points, spin-polarised): 61 s on 16 vCPUs (AMD EPYC).", "Together these used 53 vCPU-minutes."]}}